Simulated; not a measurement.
{"formula": "Fe2Pt3Al", "space_group": "Cmmm", "property": "magnetic ground state among collinear orders", "method": {"name": "r²SCAN", "program": "dft", "known_error": "On metals of V to Ni other than oxides and halides in our tests, it told rightly whether a magnet has a net moment or is an antiferromagnet in 82 of 96, made strong magnets' net moments 14% too large on average, and gave moments to 13 of 22 that have no magnetic order. Its competing phases and elements may have used any of our builds. Put on one zero, their energies agreed within 0.13 meV per atom in nine of ten, but about one magnetic run in fifty ended in another state."}, "notes": ["The moments are spins alone, and a site's is that within a sphere whose radius is about 0.4 of its atom's shortest bond.", "A label such as Fe1 counts that element's sites, in the structure's order.", "The values with spin–orbit coupling rest on a further run, with no atom moved and the spins started along c. All the others leave it out.", "Moments that are too large can reverse the polarisation's sign, as they do in iron.", "r²SCAN puts the magnetic metals Cr, Fe and Co too low in energy beside many of their compounds, so one that has been made can seem unstable, most of all where that element is among its competing phases.", "In our tests r²SCAN made most magnetic metals' net moments too large, a few by over half. A weak moment can be several times too large, and even a large one may not be real."], "caution": "Some of these results are doubtful; see the notes after them.", "structure": {"cell": {"a": 3.93, "b": 11.83, "c": 7.255}, "sites": [["Fe", "2a", 0, 0, 0], ["Fe", "2d", 0, 0, 0.5], ["Fe", "4i", 0, 0.3319, 0], ["Pt", "4l", 0, 0.5, 0.2522], ["Pt", "8n", 0, 0.1665, 0.2607], ["Al", "4j", 0, 0.3368, 0.5]], "relaxed_in": "r²SCAN", "starting_structure": "a calculated one from the Alexandria database"}, "values": {"magnetic_order": "ferromagnetic", "kind_of_order_is_decided_in_this_method": true, "net_moment_μB_per_formula_unit": 7.15, "magnetisation_T": 0.99, "site_moments_μB": {"Fe1": 3.31, "Fe2": 3.22, "Fe3": 3.32, "Pt1": 0.31, "Pt2": 0.26}, "spin_polarisation_at_fermi_level_percent": -49, "with_spin_orbit": {"sizes_of_spin_moments_μB": {"Fe": {"from": 3.21, "to": 3.32}, "Pt": 0.27}, "net_spin_moment_μB_per_formula_unit": 7.16}, "without_it_on_the_same_k_points": {"sizes_of_spin_moments_μB": {"Fe": 3.3, "Pt": 0.28}, "net_spin_moment_μB_per_formula_unit": 7.2}, "list_of_orders": [{"order": "parallel spins", "energy_meV_per_magnetic_atom": 0}, {"order": "spins opposed in none of the Fe3–Fe3 pairs at 2.76 Å, none of the Fe1–Fe3 pairs at 2.80 Å, half of the Fe1–Fe2 pairs at 3.62 Å and none of the Fe1–Fe3 pairs at 3.93 Å", "energy_meV_per_magnetic_atom": 32}, {"order": "spins opposed in none of the Fe3–Fe3 pairs at 2.76 Å, none of the Fe1–Fe3 pairs at 2.80 Å, all of the Fe1–Fe2 pairs at 3.62 Å and none of the Fe1–Fe3 pairs at 3.93 Å", "energy_meV_per_magnetic_atom": 42}, {"order": "spins opposed in all of the Fe3–Fe3 pairs at 2.76 Å, none of the Fe1–Fe3 pairs at 2.80 Å, none of the Fe1–Fe2 pairs at 3.62 Å and all of the Fe1–Fe3 pairs at 3.93 Å", "energy_meV_per_magnetic_atom": 80}]}, "ground_state": {"method": "r²SCAN", "program": "dft", "energy_above_hull_meV_per_atom": 15}, "notes_on_the_results": {"notes": ["By their coarse meshes of k-points, the list's energies can be several meV off.", "The polarisation is averaged over about 0.1 eV, and is negative since it favours the minority spin.", "This is the lowest state found from 21 collinear starts. The list's distances and energies, per Fe, are from rougher runs with fewer k-points, on the structure relaxed from parallel spins. With the two compared states relaxed and with the full k-points, the best other state lies 28 meV per Fe higher. The list leaves out further states, from +99 up."]}}